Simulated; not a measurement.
{"formula": "HfMoO4", "space_group": "I4_1/amd", "property": "infrared spectrum", "method": {"name": "r²SCAN+U (U = 2.7 eV on Mo), from the harmonic vibrations at Γ and the Born charges, with those charges from Berry phases, and with the electronic permittivity in HSE06", "program": "dft", "known_error": "In our tests of r²SCAN on 200 measured infrared and Raman lines of 41 crystals, half of the frequencies were within 1.6% and nine in ten within 7%, soft ones worst, but no intensity was compared with a measurement; none of those tests was on a magnet."}, "notes": ["In our tests HSE06's electronic permittivity was 5% below the measured one in MnO, and 7 to 25% below PBEsol+U's in four oxides.", "Only a few kinds of bond are examined in naming a mode's motion, so it may also stretch others.", "The lines are at their harmonic, transverse frequencies, and a negative one is imaginary. Stability away from Γ wasn't calculated. Intensities are areas, averaged over directions and for a mole of the formula as it's written. A relative one has the largest as 100, and is null where symmetry forbids the line. Brackets give the direction of the field that is absorbed. Only the main shares of the kinetic energy are given.", "The values leave out spin–orbit coupling.", "The remaining notes are on the crystal's structure and ground state.", "The gap in r²SCAN+U may be too narrow, but a U on Mo or W can also open a gap in a crystal that is really a metal.", "r²SCAN+U can choose the wrong magnetic order, or give one to a crystal that really has none."], "caution": "The crystal's structure or ground state is in some doubt; see the notes after the results.", "values": {"infrared_active_lines": 7, "strongest_line_cm-1": null, "as_calculated_for_the_unstable_structure": {"strongest_line_cm-1": 344, "its_intensity_km_per_mol": 3681, "total_intensity_km_per_mol": 6490, "highest_polar_longitudinal_frequency_cm-1": 651, "lines": [{"frequency_cm-1": -56, "symmetry": "A2g", "relative_intensity": null, "raman_active": false, "kinetic_energy": "O 100%", "motion": "stretches Mo–O"}, {"frequency_cm-1": 128, "symmetry": "Eg", "relative_intensity": null, "raman_active": true, "kinetic_energy": "Hf 87%"}, {"frequency_cm-1": 135, "symmetry": "B1g", "relative_intensity": null, "raman_active": true, "kinetic_energy": "Hf 79%, Mo 21%"}, {"frequency_cm-1": 141, "symmetry": "A2u (∥ c)", "relative_intensity": 1, "raman_active": false, "kinetic_energy": "Mo 49%, Hf 44%"}, {"frequency_cm-1": 175, "symmetry": "B1u", "relative_intensity": null, "raman_active": false, "kinetic_energy": "O 100%", "motion": "stretches Hf–O and Mo–O"}, {"frequency_cm-1": 194, "symmetry": "A2g", "relative_intensity": null, "raman_active": false, "kinetic_energy": "O 100%", "motion": "stretches Hf–O"}, {"frequency_cm-1": 217, "symmetry": "Eu (⊥ c)", "relative_intensity": 17, "raman_active": false, "kinetic_energy": "Hf 47%, Mo 35%, O 18%"}, {"frequency_cm-1": 259, "symmetry": "Eg", "relative_intensity": null, "raman_active": true, "kinetic_energy": "Mo 87%"}, {"frequency_cm-1": 324, "symmetry": "B2g", "relative_intensity": null, "raman_active": true, "kinetic_energy": "O 100%", "motion": "stretches Mo–O and Hf–O"}, {"frequency_cm-1": 325, "symmetry": "B1g", "relative_intensity": null, "raman_active": true, "kinetic_energy": "Mo 79%, Hf 21%"}, {"frequency_cm-1": 333, "symmetry": "A2u (∥ c)", "relative_intensity": 57, "raman_active": false, "kinetic_energy": "O 75%, Mo 23%", "motion": "stretches Mo–O"}, {"frequency_cm-1": 344, "symmetry": "A1u", "relative_intensity": null, "raman_active": false, "kinetic_energy": "O 100%", "motion": "stretches Hf–O and Mo–O"}, {"frequency_cm-1": 344, "symmetry": "Eu (⊥ c)", "relative_intensity": 100, "raman_active": false, "kinetic_energy": "O 64%, Mo 36%", "motion": "stretches Mo–O"}, {"frequency_cm-1": 357, "symmetry": "Eu (⊥ c)", "relative_intensity": 0, "raman_active": false, "kinetic_energy": "O 99%", "motion": "stretches Hf–O and Mo–O"}, {"frequency_cm-1": 472, "symmetry": "Eg", "relative_intensity": null, "raman_active": true, "kinetic_energy": "O 100%", "motion": "stretches Mo–O"}, {"frequency_cm-1": 483, "symmetry": "Eu (⊥ c)", "relative_intensity": 0, "raman_active": false, "kinetic_energy": "O 100%", "motion": "stretches Mo–O and Hf–O"}, {"frequency_cm-1": 577, "symmetry": "Eg", "relative_intensity": null, "raman_active": true, "kinetic_energy": "O 100%", "motion": "stretches Hf–O"}, {"frequency_cm-1": 589, "symmetry": "B2g", "relative_intensity": null, "raman_active": true, "kinetic_energy": "O 100%", "motion": "stretches Hf–O and Mo–O"}, {"frequency_cm-1": 597, "symmetry": "Eg", "relative_intensity": null, "raman_active": true, "kinetic_energy": "O 100%", "motion": "stretches Mo–O and Hf–O"}, {"frequency_cm-1": 604, "symmetry": "A2u (∥ c)", "relative_intensity": 0, "raman_active": false, "kinetic_energy": "O 100%", "motion": "stretches Hf–O and Mo–O"}, {"frequency_cm-1": 613, "symmetry": "B1g", "relative_intensity": null, "raman_active": true, "kinetic_energy": "O 100%", "motion": "stretches Hf–O and Mo–O"}, {"frequency_cm-1": 667, "symmetry": "B2u", "relative_intensity": null, "raman_active": false, "kinetic_energy": "O 100%", "motion": "stretches Mo–O"}, {"frequency_cm-1": 685, "symmetry": "A1g", "relative_intensity": null, "raman_active": true, "kinetic_energy": "O 100%", "motion": "stretches Hf–O and Mo–O"}, {"frequency_cm-1": 699, "symmetry": "B2u", "relative_intensity": null, "raman_active": false, "kinetic_energy": "O 100%", "motion": "stretches Hf–O"}]}}, "structure": {"origin_choice": 2, "cell": {"a": 5.002, "c": 10.005}, "sites": [["Hf", "4a", 0, 0.75, 0.125], ["Mo", "4b", 0, 0.25, 0.375], ["O", "16f", 0.2544, 0, 0]], "relaxed_in": "r²SCAN+U (U = 2.7 eV on Mo)", "starting_structure": "a calculated one from the Alexandria database"}, "ground_state": {"method": "r²SCAN+U", "program": "dft", "energy_above_hull_meV_per_atom": 50, "magnetic_order": "ferromagnetic"}, "notes_on_the_results": {"notes": ["By symmetry, the optical modes are A1g + 3B1g + 2B2g + 5Eg, seen in Raman spectra alone; 3A2u + 4Eu, seen in infrared spectra alone; and A1u + 2A2g + B1u + 2B2u, seen in neither.", "No line or strength counts as a value, since the structure is unstable.", "The Born charges, as means over directions and each element's atoms, are 5.60 for Hf, 5.04 for Mo and −2.66 for O.", "An imaginary frequency means that in r²SCAN+U the crystal would distort along that vibration. Moving the atoms along the vibration at 56i cm⁻¹ would lower the space group to I4_1/a.", "The remaining notes are on the crystal's structure and ground state.", "The gap depends on the magnetic order: on the k-points of the final runs in r²SCAN+U, an order with opposed spins at +1.9 meV per Mo has a gap about 0.4 eV wider than the given order's.", "A U works against bonds between atoms of Mo or W, and favours moments in their place. In this crystal, atoms of Mo or W have moments, and their polyhedra share edges or faces. Not all such neighbours really bond. But if these do, their moments, their couplings and the gap may be false, and a form with shorter bonds may be more stable. An oxide may also seem much more stable than it is: of 36 with such moments, the U lowered the energy above the hull in 28, and by over 100 meV per atom in 11."]}, "run_times": {"this_property": ["r²SCAN+U finite-difference Γ-point phonons with their ground state (12 atoms, 75 k-points, spin-polarised): 56 s on 16 vCPUs (Intel Xeon).", "r²SCAN+U single point with Berry-phase polarisation, 5 runs (12 atoms, 5×5×5 k-mesh, spin-polarised): 14 to 43 s each on 4 vCPUs (Intel Xeon), summing to 2.5 min.", "r²SCAN+U single point with Berry-phase polarisation, 3 runs (12 atoms, 5×5×5 k-mesh, spin-polarised): 8 to 17 s each on 16 vCPUs, summing to 34 s.", "HSE06 single point (12 atoms, 16 k-points, spin-polarised): 27 s on 16 vCPUs (Intel Xeon).", "HSE06 DFPT permittivity and Born charges with their ground state (12 atoms, 16 k-points, further k-points of its own for the field's response, spin-polarised): 5.5 min on 16 vCPUs (Intel Xeon).", "Together these used 2.2 vCPU-hours."]}}